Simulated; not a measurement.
{"formula": "CaS3O10", "space_group": "P2_1/c", "property": "point defect", "of": {"defect": "interstitial Li"}, "method": {"name": "r²SCAN supercell at one k-point, searched from several starting structures in PBEsol, corrected for its size, and set against HSE06's band edges", "program": "VASP 6.6.1, with our DFT code for the band edges and the permittivity, and pydefect 0.10.1 for the correction"}, "notes": ["Charges from +1 to −1 were calculated, in a supercell of 112 atoms whose images lie 12.4 Å apart. There, at one mean-value k-point, away from Γ, VASP relaxed six defect structures with PBEsol, and then, with r²SCAN, the best at each charge that the defect held. A relaxation stops, often at its first step in the second functional, once it is predicted to gain under 4 meV more in the first or 8 meV in the second, and that gain is counted. One that runs out of steps may have up to 50 meV left. The size correction (after Kumagai and Oba) uses a static permittivity of 5.3 to 6.1 by axis.", "Only its likeliest places were calculated, so a lower one may have been missed. Only the nearest neighbours are listed, so longer bonds may be left out.", "The remaining notes are on the crystal's structure and ground state.", "The gap in r²SCAN is typically 20 to 30% too narrow, by our tests."], "caution": "Some of these results are doubtful; see the notes after them.", "values": {"stable_charges": null, "transition_levels": null, "formation_energy_with_fermi_level_at_valence_band_top_eV": null, "formation_energy_with_fermi_level_in_mid_gap_eV": null}, "structure": {"cell": {"a": 8.425, "b": 9.075, "c": 12.935, "beta": 128.83}, "sites": [["Ca", "4e", 0.2259, 0.2253, 0.0228], ["S", "4e", 0.0556, 0.0763, 0.2128], ["S", "4e", 0.2961, 0.612, 0.1388], ["S", "4e", 0.3533, 0.6645, 0.502], ["O", "4e", 0.0078, 0.5759, 0.6728], ["O", "4e", 0.0918, 0.6552, 0.0795], ["O", "4e", 0.1182, 0.1609, 0.1497], ["O", "4e", 0.1646, 0.1045, 0.3511], ["O", "4e", 0.1784, 0.6497, 0.3488], ["O", "4e", 0.3196, 0.5644, 0.5716], ["O", "4e", 0.328, 0.0423, 0.6338], ["O", "4e", 0.3299, 0.6721, 0.0273], ["O", "4e", 0.4526, 0.6863, 0.26], ["O", "4e", 0.4608, 0.1578, 0.9793]], "relaxed_in": "r²SCAN", "starting_structure": "a calculated one from the Materials Project"}, "ground_state": {"method": "r²SCAN", "program": "our DFT code", "energy_above_hull_meV_per_atom": 0, "magnetic_order": "none"}, "notes_on_the_results": {"notes": ["The band edges are HSE06's, by our DFT code, 7.3 eV apart. Aligned by the mean electrostatic potential, HSE06's valence-band top lies 0.86 eV below r²SCAN's, and its conduction-band bottom 0.53 eV above r²SCAN's, whose gap is 5.89 eV with the supercell's settings. Unless it is said below, a deep level stays put while those edges move, so its depth changes by that edge's shift.", "The defect's levels aren't settled, since at a charge of −1 a run didn't finish or didn't settle.", "The study goes on without counting those runs of the defect, so none of the numbers below is settled. That leaves no calculated state at a charge of −1, though one there may be stable. It may lie far lower, so any formation energy below may be far too high, and any charge beyond those that were calculated is a guess. As the Fermi level rises through the gap, the defect's charge goes from +1 to 0. (+1/0) lies 3.89 eV above the valence-band top and 3.39 eV below the conduction-band bottom. A missing state could only deepen the donor level.", "At a charge of +1, it has 4 O at 1.95 to 2.07 Å. At a charge of 0, with one unpaired electron and 93% of the atoms' spin on one S and three O, it has 4 O at 1.93 to 2.09 Å.", "Formation energy, not settled: 2.02 eV with the Fermi level in mid-gap (−1.62 eV at the valence-band top and 2.27 eV at the conduction-band bottom), under the conditions of growth that favour the defect most, with a chemical potential, counted from the element at 0 K, of −4.20 eV for Li, in equilibrium with elemental S, solid CaS₂O₇ (structure by analogy) and solid Li₂S₂O₇ from the Materials Project. Where the energy is below zero, the defect would form until it had moved the Fermi level.", "At a charge of 0 the defect can capture a hole from the valence-band top, which frees 3.89 eV. Its luminescence isn't settled, since its levels aren't, so these numbers are only for information. The atoms then move, by 6.0 amu^½ Å in mass-weighted distance, and give 2.36 eV to phonons, so the emission peaks at 1.53 eV. Of that relaxation, 0.32 eV is the correction for the cell's size, mostly for the ions' polarisation beyond it. The motion and its forces are only those within the cell. By the forces that set off that motion, the phonons' mean energy is 53 meV, and so the Huang–Rhys factor is 45. That makes the band 0.83 eV wide at half its height in the cold, and 0.95 eV at 300 K. The two states' parabolas cross 0.25 eV up, which is the classical barrier to capture without light. Any error in HSE06's gap passes into these energies.", "At a charge of −1 at least one starting structure didn't settle, or rearranged the whole cell, and is left out."], "on_the_method": {"known_error": "This sort of defect wasn't checked systematically, but donors' levels deeper than 0.1 eV were 0.4 eV from measured ones on average, and anion vacancies' 0.6 eV; formation energies were 0.5 eV off for Schottky and Frenkel pairs, nearly all in halides, and a like calculation of neutral oxygen vacancies was 0.8 eV off."}}, "run_times": {"this_property": ["Our DFT code, r²SCAN single point (56 atoms, 12 k-points): 20 s on 4 vCPUs (Intel Xeon 6975P-C).", "Our DFT code, HSE06 single point with band energies (56 atoms, 8 k-points, bands at 1 k-point): 3.1 min on 32 vCPUs (AMD EPYC).", "Our DFT code, r²SCAN single point with band energies (56 atoms, 36 k-points, bands at 4 k-points): 16 s on 16 vCPUs (AMD EPYC).", "Our DFT code, r²SCAN DFPT Γ-point phonons, permittivity and Born charges with their ground state (56 atoms, 12 k-points, further k-points of its own for the field's response): 3.6 min on 16 vCPUs (AMD EPYC).", "pydefect, finite-size charge corrections, 6 runs: 2 s each on 4 vCPUs (AMD EPYC), summing to 12 s.", "Its runs, timed or not, include those on the perfect crystal, and any on an element, but not those behind its hull of competing phases."]}}